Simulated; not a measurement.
{"formula": "CsNa(NO3)2", "space_group": "C2/c", "property": "band gap", "method": {"name": "HSE06, without phonons or spin–orbit coupling, but for the values that name the coupling", "program": "dft", "known_error": "In our tests on crystals other than halides to which it gave 4 to 6 eV, HSE06 missed 14 measured band gaps by 0.4 eV on average, nearly always too narrow, and 28 edges of absorption by as much, either way."}, "notes": ["The nitrate ion also absorbs light near 4.1 eV, by an excitation within the ion, which a band gap leaves out (in water at 303 nm: Holliman et al., 2017, Sci. Rep. 7, 11105).", "HSE06's band edges were sought on its k-mesh, at points where the ground state's bands lie at or near their edges, and where its own levels pointed to a narrower gap. So a place that symmetry doesn't fix is usually taken from those bands, and is only rough.", "Coordinates of k are in the reciprocal axes of the conventional cell."], "values": {"band_gap_eV": 5.38, "gap_type": "direct", "valence_top_at": "near k = (0.28, 1, −0.25)", "conduction_bottom_at": "near k = (0.28, 1, −0.25)", "least_direct_gap_eV": 5.38, "band_gap_with_spin_orbit_eV": 5.38}, "structure": {"cell": {"a": 9.213, "b": 10.303, "c": 7.381, "beta": 114.36}, "sites": [["Cs", "4e", 0, 0.1003, 0.25], ["Na", "4e", 0, 0.6456, 0.25], ["N", "8f", 0.209, 0.3901, 0.2357], ["O", "8f", 0.0831, 0.354, 0.0973], ["O", "8f", 0.1676, 0.1791, 0.7087], ["O", "8f", 0.2148, 0.4958, 0.3233]], "relaxed_in": "r²SCAN", "starting_structure": "a calculated one from the Alexandria database"}, "ground_state": {"method": "r²SCAN", "program": "dft", "energy_above_hull_meV_per_atom": 24, "band_gap_eV": 3.88, "magnetic_order": "none"}, "notes_on_the_results": {"notes": ["The valence bands are as high at the zone-boundary point k = (0, 1, 0), to within 0.01 eV.", "Spin–orbit coupling doesn't change the gap in r²SCAN on this structure, and so is taken not to change HSE06's."]}, "run_times": {"this_property": ["HSE06 single point with band energies (20 atoms, 18 k-points, bands at 6 k-points): 28 s on 16 vCPUs (Intel Xeon).", "r²SCAN+SOC single point with band energies (20 atoms, 36 k-points, with a search for the band edges over many further k-points): 13 s on 16 vCPUs (Intel Xeon).", "Together these used 11 vCPU-minutes.", "Of these, the runs added for a study of the band edges with spin–orbit coupling (methods run: r²SCAN+SOC) used 3.5 vCPU-minutes.", "A calculation may also rest on runs that weren't added for it."]}}